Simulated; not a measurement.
{"formula": "La4Si2O7S3", "space_group": "I4_1/amd", "property": "point defect", "of": {"defect": "V on La's site", "site": ["La", "16h", 0, 0.0124, 0.3424]}, "method": {"name": "HSE06 supercell at one k-point, with the atoms held where r²SCAN left them after a search in PBEsol, and corrected for its size", "program": "VASP 6.6.1, with our DFT code for the band gap and the permittivities, and pydefect 0.10.1 for the correction", "known_error": "Twelve levels of V to Ni in five semiconductors, none an oxide or halide, lay 0.2 eV too near the valence band on average and up to 0.75."}, "notes": ["Only the nearest neighbours are listed, so longer bonds may be left out.", "The remaining notes are on the crystal's structure and ground state.", "The gap in r²SCAN is typically 20 to 30% too narrow, by our tests."], "caution": "Some of these results are doubtful; see the notes after them.", "structure": {"origin_choice": 2, "cell": {"a": 12.159, "c": 14.443}, "sites": [["La", "16g", 0.1709, 0.4209, 0.875], ["La", "16h", 0, 0.0124, 0.3424], ["Si", "16h", 0, 0.1266, 0.0977], ["O", "8e", 0, 0.25, 0.1435], ["O", "16h", 0, 0.0264, 0.1742], ["O", "32i", 0.1164, 0.11, 0.044], ["S", "4a", 0, 0.75, 0.125], ["S", "4b", 0, 0.25, 0.375], ["S", "16f", 0.3506, 0, 0]], "relaxed_in": "r²SCAN", "starting_structure": "a measured one from the Crystallography Open Database"}, "values": {"host_band_gap_eV": 3.74, "stable_charges": [1, 0, -1], "transition_levels": [{"charges": "+1/0", "above_valence_band_eV": 0.36, "below_conduction_band_eV": 3.39}, {"charges": "0/-1", "above_valence_band_eV": 1.39, "below_conduction_band_eV": 2.35}]}, "ground_state": {"method": "r²SCAN", "program": "our DFT code", "energy_above_hull_meV_per_atom": 0, "magnetic_order": "none"}, "notes_on_the_results": {"notes": ["Charges from +2 to −4 were calculated, in a supercell of 64 atoms whose images lie 11.2 Å apart. There, at one mean-value k-point, away from Γ, VASP relaxed 42 defect structures with PBEsol, and then, with r²SCAN, the best at each charge that the defect held. A relaxation stops, often at its first step in the second functional, once it is predicted to gain under 4 meV more in the first or 8 meV in the second, and that gain is counted. One that runs out of steps may have up to 50 meV left. The size correction (after Kumagai and Oba) uses a static permittivity of 17.3 to 18.4 by axis. Of two sites it is on the one that is lowest at a charge of +2, by 0.65 eV in PBEsol. Its other charges were started only there, and on another site its levels may differ.", "VASP then ran HSE06 on six of the defect's structures and on the perfect cell, with the atoms held. Those are the states that were stable in r²SCAN or might become so, with any other spin that lay lowest in PBEsol but that neither of the two could hold, and the hybrid hasn't tested any other charge. The valence-band top is the perfect cell's highest level, moved by r²SCAN's step from its k-point to the true top, and the gap of 3.7 eV is HSE06's by our DFT code.", "As the Fermi level rises through the gap, the defect's charge goes from +1 to 0, then −1. (+1/0) lies 0.36 eV above the valence-band top and 3.39 eV below the conduction-band bottom. (0/−1) lies 1.39 eV above the valence-band top and 2.35 eV below the conduction-band bottom.", "Counting from the valence-band top, the study from r²SCAN's energies, in the same gap, has (+2/+1) at 0.05 eV; (+1/0) at 0.70 eV; (0/−1) at 1.53 eV; (−1/−3) at 3.62 eV.", "At a charge of +1, with one unpaired electron and 84% of the atoms' spin on one V, it has 2 O at 1.97 to 2.32 Å and 3 S at 2.27 to 2.31 Å, where La had 3 O at 2.44 to 2.56 Å and 3 S at 2.92 Å (of which 1 O is now 3.85 Å away and 1 S is now 4.01 Å away), and lies 1.1 Å off the site. At a charge of 0, with two unpaired electrons and 94% of the atoms' spin on one V, it has 2 O at 2.06 to 2.21 Å and 3 S at 2.37 to 2.50 Å, where La had 3 O at 2.44 to 2.56 Å and 3 S at 2.92 Å (of which 1 O is now 3.70 Å away and 1 S is now 3.88 Å away), and lies 1.0 Å off the site. At a charge of −1, with three unpaired electrons and 97% of the atoms' spin on one V, it has 2 O at 2.17 to 2.23 Å and 3 S at 2.54 to 2.64 Å, where La had 3 O at 2.44 to 2.56 Å and 3 S at 2.92 Å (of which 1 O is now 3.69 Å away and 1 S is now 3.85 Å away), and lies 1.0 Å off the site.", "At a charge of +2 at least one starting structure didn't settle, or rearranged the whole cell, and is left out. Where V has a partly filled d or f shell, its levels are less sure, since its structures and spins come from semilocal functionals, and a hybrid too can misplace such a shell. Much of the conduction-band bottom lies on La, whose 4f levels r²SCAN misplaces, so the defect's levels are less sure than usual.", "In the study in r²SCAN, the last hole at a charge of +1 is bound hardly more deeply, if at all, than one that traps itself in the perfect crystal, which gains 0.75 eV with its self-interaction avoided. So it may belong or pass to the host, and that charge may not be stable. HSE06 often makes so wide a gap too narrow, by a few tenths of an eV or, in the widest, by over 2 eV, so levels may lie further from one edge or both than is given, and one just inside the true gap may be missed."]}, "run_times": {"this_property": ["Our DFT code, r²SCAN single point (64 atoms, 2×2×2 k-mesh): 18 s on 4 vCPUs (AMD EPYC 9R45).", "Our DFT code, HSE06 single point with band energies (64 atoms, 2×2×2 k-mesh, bands at 1 k-point): 7.5 min on 32 vCPUs (Intel Xeon).", "Our DFT code, r²SCAN single point with band energies (64 atoms, 16 k-points, bands at 4 k-points): 15 s on 16 vCPUs (Intel Xeon).", "Our DFT code, r²SCAN DFPT Γ-point phonons, permittivity and Born charges with their ground state (64 atoms, 16 k-points, further k-points of its own for the field's response): 5.3 min on 16 vCPUs (AMD EPYC).", "pydefect, finite-size charge corrections, 44 runs: 2 to 3 s each on 4 vCPUs, summing to 99 s.", "Its runs, timed or not, include those on the perfect crystal, and the semilocal search for the defect's structures."]}}